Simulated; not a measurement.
{"formula": "CsCrVCl6", "space_group": "P312", "property": "orbital make-up of the electronic states", "method": {"name": "r²SCAN+U+rVV10 (U = 1 eV on Cr and 1 eV on V), with Löwdin's projections of the states", "program": "our DFT code", "known_error": "In our tests on eleven compounds of Cr to Ni, VASP's U, which acts on other orbitals than our DFT code's, gave the d states 1 to 9 points more of the valence edge, in one made the lowest empty state another band's, and moved the d states' centre up by up to 0.4 eV and the anion's p down by up to 0.6 in the five where those were compared, while another choice of orbitals often changes a share by 10 to 60% of itself."}, "notes": ["Our DFT code projects the states on free atoms' orbitals, made orthogonal by Löwdin's method, and our own script averages over energy, so counts and shares are approximate.", "A shell's centre is the mean energy of the middle 80% of its filled states, over all its element's atoms, and its marks are the means around their 10% and 90% points. Its count includes its share of the bonds, so a formally empty shell has one too.", "Energies are from the valence-band top, and states are counted down to −17 eV. A shell may have gaps between its marks, so its centre is a mean and needn't be a level. Weight in a distant band can pull a mark far out, and the centre too.", "The U lowers the filled states of the shell that it acts on and raises the empty ones, so these figures depend on its size.", "The shares of the highest filled and the lowest empty state are means over any states that are degenerate with them. Those within 0.3 eV can differ, since a flatter band nearby can outweigh that state.", "The rest of the states lies in shells that aren't named, such as most elements' outer s, or in no orbital, as between the atoms. Most metals' empty p shells aren't projected on, so their neighbours' counts and shares take in part of that weight.", "The empty d shell of Cs isn't projected on, so the other atoms' shares take in part of that weight.", "These states are calculated without spin–orbit coupling, which would split Cs 5p.", "The remaining notes are on the crystal's structure and ground state.", "In our tests on five chlorides and bromides, the gap in r²SCAN with a U was up to 1.5 eV too narrow.", "r²SCAN+U+rVV10 can choose the wrong magnetic order, or give one to a crystal that really has none."], "caution": "The crystal's structure or ground state is in some doubt; see the notes after the results.", "values": {"filled_shells": {"Cs 5p": {"electrons_per_atom": 6.0, "centre_eV": -8.2, "lower_mark_eV": -8.2, "upper_mark_eV": -7.8}, "Cr 3d": {"electrons_per_atom": 4.4, "centre_eV": -3.71, "lower_mark_eV": -6.3, "upper_mark_eV": -2.1}, "V 3d": {"electrons_per_atom": 3.6, "centre_eV": -0.9, "lower_mark_eV": -4.4, "upper_mark_eV": 0.0}, "Cl 3p": {"electrons_per_atom": 5.5, "centre_eV": -3.68, "lower_mark_eV": -5.1, "upper_mark_eV": -2.4}}, "shares_within_0.3_eV_of_the_valence_band_top_percent": {"V 3d": 84, "Cl 3p": 12, "Cr 3d": 2, "the rest": 1}, "shares_within_0.3_eV_of_the_conduction_band_bottom_percent": {"Cr 3d": 59, "Cl 3p": 32, "V 3d": 3, "the rest": 6}, "shares_of_the_highest_filled_state_percent": {"V 3d": 81, "Cl 3p": 16, "Cr 3d": 2, "the rest": 1}, "shares_of_the_lowest_empty_state_percent": {"Cr 3d": 61, "Cl 3p": 30, "V 3d": 2, "the rest": 7}, "other_spins_edge_below_the_valence_band_top_eV": 2.32, "other_spins_edge_above_the_conduction_band_bottom_eV": 1.37, "top_and_bottom_have_opposite_spins": false}, "structure": {"cell": {"a": 6.255, "c": 7.824}, "sites": [["Cs", "1a", 0, 0, 0], ["Cr", "1d", "1/3", "2/3", 0.5], ["V", "1f", "2/3", "1/3", 0.5], ["Cl", "6l", 0.0136, 0.3682, 0.3261]], "relaxed_in": "r²SCAN+U+rVV10 (U = 1 eV on Cr and 1 eV on V)", "starting_structure": "a calculated one from the Alexandria database"}, "ground_state": {"method": "r²SCAN+U+rVV10", "program": "our DFT code", "energy_above_hull_meV_per_atom": 42, "magnetic_order": "ferromagnetic", "kind_of_order_is_decided_in_this_method": false}, "notes_on_the_results": {"notes": ["The highest energy at which Cs 5p holds most of the states is −8.09 eV, and the next band begins 2.25 eV above that.", "The remaining notes are on the crystal's structure and ground state.", "The magnetic order is undecided, since the lowest states are too close to rank with confidence."]}, "run_times": {"this_property": ["Our DFT code, r²SCAN+U+rVV10 single point with density of states (9 atoms, 100 k-points, 700-point k-mesh for the density of states, spin-polarised): 82 s on 16 vCPUs (Intel Xeon)."]}}